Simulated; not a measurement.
{"pair": "Ni–Br", "atomic_numbers": [28, 35], "series": ["Short-range repulsion between Ni and another atom", "Short-range repulsion between Br and another atom"], "about": "The energy of two neutral atoms as they're pushed together, over that of the separate atoms in the same method. It sets how an ion scatters and slows in plasma etching, sputtering and implantation. Each value is that of the lowest electronic state found with the nuclei at rest. A real collision can be too fast to stay in that state, and can eject electrons, and in a solid the neighbours change the last few eV.", "method": "All-electron calculations in PySCF, spin-unrestricted, with scalar relativity (spin-free X2C), Gaussian nuclei, density fitting and no spin–orbit coupling. The basis is Dyall's uncontracted all-electron triple-zeta one, to which we added even-tempered diffuse functions, and d and f functions in its gaps. It has no counterpoise correction. Of the functionals, r²SCAN is the main one, and only ωB97M-V has a term for dispersion.", "search": "At each distance r²SCAN searched the spins and the numbers of filled σ, π, δ and φ orbitals, in the like double-zeta basis, with real orbitals and the symmetry C2v. It moved one electron at a time, tried the neighbouring distances' configurations and orbitals, and tried opposite spins on the two atoms. The other methods ranked up to twelve of its configurations within 2 eV of its lowest, in that basis. Its own lowest few and each of theirs were then run in the triple-zeta basis, where each method gives its lowest. They all start from r²SCAN's orbitals, so they can miss a state that it puts higher or lacks, as where Hartree–Fock would part the two spins further, or slide into another of the same symmetry. No solution's stability was tested, so one may be a saddle point, and too high. For each free atom, up to eight within 2 eV were run in every method. A d-block atom was also run from every high-spin filling of its s and d orbitals, and of their hybrids. Under about 100 eV, Hartree–Fock then made a like search of its own for the pair, and gives the lower of its two results. MP2 and CCSD(T) weren't run on that search's states.", "correlated_methods": "CCSD(T) is unrestricted MP2 in the triple-zeta basis, plus the difference between CCSD(T) and MP2 in the double-zeta one, without its highest empty orbitals. For the pair it's the lowest over the configurations that are lowest in r²SCAN, ωB97M-V or MP2. A run with an amplitude over 0.6 has broken down, and isn't counted, for the pair or for an atom. CCSD(T) also needs the same Hartree–Fock determinant in both bases. So under 100 eV it isn't given where a jump in the difference between their MP2 correlation energies suggests otherwise, as at about 0.2% of points. MP2 and CCSD(T) correlate the outer 35 of the 63 electrons, and are given only at distances where a gap still lies between those and the rest. In MP2 tests of four heavy pairs that freeze shallow shells, that raised the repulsion by up to 4% at 20 to 110 eV, and by up to 16% at a few eV.", "formulas": "ZBL, Kr–C and Molière aren't calculations of this pair. They're the general screened Coulomb formulas that simulators of sputtering and implantation use, with the last two on Firsov's screening length, as in SDTrimSP's manual (Mutzke et al., report IPP 2019-02).", "numerical_checks": "A sample of 89 pairs was searched again, about twice as widely. Atoms with open d shells are the hardest to search, and there is one such atom in 39 of those pairs, and two in 14. Of the sample's 1845 distances, the second search was over 0.05 eV lower at 5 (at worst by 0.08 eV, for Mg–La at 2.2 Å, or 4% of its energy of 2.11 eV), and the first at 4 (at worst by 0.12 eV, for Br–Zr at 2 Å, or 7.1% of its energy of -1.67 eV). At 24 test geometries of 12 pairs, a much finer grid, exact integrals on the same density, and dropping fewer nearly dependent functions each moved r²SCAN's repulsion by at most 0.004 eV, and at most 0.7%.", "lab_check": "This sort of pair hasn't been checked against measurements, which we have only for pairs of noble gases. Pairs of noble gases missed our check against 26 curves of 14 pairs, which were fitted to the scattering of fast beams between 1954 and 1974, and mostly come from one review (Leonas, Sov. Phys. Usp. 15, 266 (1973)). At the middles of those curves, from 0.4 to 78 eV, r²SCAN's closest approach is off by a mean 5.4% (the mark was 5%, the signed mean is +3.7% and the worst 13%), CCSD(T)'s by 5.4% and the ZBL formula's by 9.7%. In its changes between pairs, of a mean 0.61 Å, r²SCAN is off by 21% (the mark was a third), with the right sign in 219 of the 222 over 0.1 Å.", "doubts": ["Some of these results are doubtful; see the notes after them."], "free_atoms_in_r²SCAN": {"Ni": {"spin": 2, "highest_filled_level_eV": -5.01}, "Br": {"spin": 1, "highest_filled_level_eV": -7.75}}, "energies_eV": [{"distance_Å": 0.25, "r²SCAN": 10018.5, "LDA": 9997.0, "PBE0": 10012.8, "ωB97M-V": 10018.3, "Hartree–Fock": 10023.9, "ZBL": 10235.3, "Kr–C": 10117.4, "Molière": 10118.6}, {"distance_Å": 0.3, "r²SCAN": 6620.5, "LDA": 6603.4, "PBE0": 6616.9, "ωB97M-V": 6621.4, "Hartree–Fock": 6628.0, "ZBL": 6635.8, "Kr–C": 6608.5, "Molière": 6842.3}, {"distance_Å": 0.35, "r²SCAN": 4383.8, "LDA": 4370.8, "PBE0": 4380.4, "ωB97M-V": 4384.2, "Hartree–Fock": 4386.3, "ZBL": 4490.7, "Kr–C": 4495.0, "Molière": 4842.2}, {"distance_Å": 0.4, "r²SCAN": 2996.5, "LDA": 2986.5, "PBE0": 2994.1, "ωB97M-V": 2997.2, "Hartree–Fock": 2997.7, "MP2": 2998.4, "CCSD(T)": 2996.8, "ZBL": 3142.5, "Kr–C": 3153.4, "Molière": 3538.4}, {"distance_Å": 0.45, "r²SCAN": 2132.8, "LDA": 2125.2, "PBE0": 2131.4, "ωB97M-V": 2134.4, "Hartree–Fock": 2134.4, "MP2": 2134.7, "CCSD(T)": 2133.8, "ZBL": 2259.1, "Kr–C": 2267.7, "Molière": 2646.1}, {"distance_Å": 0.5, "r²SCAN": 1562.2, "LDA": 1554.2, "PBE0": 1561.7, "ωB97M-V": 1563.9, "Hartree–Fock": 1569.9, "MP2": 1563.1, "CCSD(T)": 1564.0, "ZBL": 1660.3, "Kr–C": 1664.7, "Molière": 2012.9}, {"distance_Å": 0.6, "r²SCAN": 867.3, "LDA": 861.2, "PBE0": 866.6, "ωB97M-V": 868.5, "Hartree–Fock": 871.7, "MP2": 867.9, "CCSD(T)": 867.9, "ZBL": 944.4, "Kr–C": 942.7, "Molière": 1207.7}, {"distance_Å": 0.7, "r²SCAN": 504.7, "LDA": 500.6, "PBE0": 504.5, "ωB97M-V": 505.7, "Hartree–Fock": 508.4, "MP2": 505.3, "CCSD(T)": 505.1, "ZBL": 566.0, "Kr–C": 562.3, "Molière": 748.9}, {"distance_Å": 0.8, "r²SCAN": 290.9, "LDA": 287.4, "PBE0": 291.2, "ωB97M-V": 292.2, "Hartree–Fock": 295.7, "MP2": 290.8, "CCSD(T)": 291.1, "ZBL": 352.6, "Kr–C": 348.7, "Molière": 475.0}, {"distance_Å": 0.9, "r²SCAN": 167.1, "LDA": 164.1, "PBE0": 167.4, "ωB97M-V": 168.2, "Hartree–Fock": 172.0, "MP2": 165.9, "CCSD(T)": 167.1, "ZBL": 226.4, "Kr–C": 222.7, "Molière": 306.2}, {"distance_Å": 1.0, "r²SCAN": 99.05, "LDA": 96.4, "PBE0": 99.35, "ωB97M-V": 99.98, "Hartree–Fock": 103.9, "MP2": 97.79, "CCSD(T)": 99.05, "ZBL": 149.0, "Kr–C": 145.4, "Molière": 200.0}, {"distance_Å": 1.1, "r²SCAN": 60.21, "LDA": 57.76, "PBE0": 60.65, "ωB97M-V": 61.21, "Hartree–Fock": 65.44, "MP2": 59.05, "CCSD(T)": 60.5, "ZBL": 100.1, "Kr–C": 96.63, "Molière": 131.9}, {"distance_Å": 1.2, "r²SCAN": 36.35, "LDA": 34.1, "PBE0": 36.81, "ωB97M-V": 37.3, "Hartree–Fock": 42.16, "MP2": 35.63, "CCSD(T)": 36.8, "ZBL": 68.51, "Kr–C": 65.07, "Molière": 87.74}, {"distance_Å": 1.3, "r²SCAN": 21.49, "LDA": 19.41, "PBE0": 21.94, "ωB97M-V": 22.36, "Hartree–Fock": 27.2, "MP2": 21.08, "CCSD(T)": 21.98, "ZBL": 47.68, "Kr–C": 44.28, "Molière": 58.77}, {"distance_Å": 1.4, "r²SCAN": 12.02, "LDA": 10.1, "PBE0": 12.45, "ωB97M-V": 12.8, "Hartree–Fock": 17.27, "MP2": 11.8, "CCSD(T)": 12.5, "ZBL": 33.7, "Kr–C": 30.38, "Molière": 39.6}, {"distance_Å": 1.5, "r²SCAN": 5.943, "LDA": 4.179, "PBE0": 6.327, "ωB97M-V": 6.625, "Hartree–Fock": 10.72, "MP2": 5.78, "CCSD(T)": 6.375, "ZBL": 24.15, "Kr–C": 20.99, "Molière": 26.82}, {"distance_Å": 1.6, "r²SCAN": 2.056, "LDA": 0.454, "PBE0": 2.385, "ωB97M-V": 2.636, "Hartree–Fock": 6.413, "MP2": 1.887, "CCSD(T)": 2.427, "ZBL": 17.53, "Kr–C": 14.58, "Molière": 18.25}, {"distance_Å": 1.8, "r²SCAN": -1.888, "LDA": -3.183, "PBE0": -1.681, "ωB97M-V": -1.549, "Hartree–Fock": 1.506, "MP2": -2.151, "CCSD(T)": -1.636, "ZBL": 9.568, "Kr–C": 7.134, "Molière": 8.54}, {"distance_Å": 2.0, "r²SCAN": -3.235, "LDA": -4.258, "PBE0": -3.157, "ωB97M-V": -3.105, "Hartree–Fock": -0.981, "MP2": -3.436, "CCSD(T)": -3.051, "ZBL": 5.429, "Kr–C": 3.539, "Molière": 4.047}], "closest_approach": {"about": "The turning point of a head-on collision with that energy in the centre-of-mass frame, by interpolating each method's energies.", "values": [{"energy_eV": 1, "distance_Å": {"r²SCAN": 1.638, "LDA": 1.581, "PBE0": 1.65, "ωB97M-V": 1.658, "Hartree–Fock": 1.829, "MP2": 1.631, "CCSD(T)": 1.651, "ZBL": 2.665, "Kr–C": 2.368, "Molière": 2.381}, "formulas'_errors_in_%_of_r²SCAN's_distance": {"ZBL": 62.7, "Kr–C": 44.6, "Molière": 45.4}, "of_the_methods_but_Hartree–Fock": {"spread_in_%_of_r²SCAN's_distance": 4.7, "against_ZBL": "all stop the atoms closer together"}}, {"energy_eV": 3, "distance_Å": {"r²SCAN": 1.571, "LDA": 1.527, "PBE0": 1.581, "ωB97M-V": 1.589, "Hartree–Fock": 1.724, "MP2": 1.566, "CCSD(T)": 1.582, "ZBL": 2.222, "Kr–C": 2.048, "Molière": 2.081}, "formulas'_errors_in_%_of_r²SCAN's_distance": {"ZBL": 41.5, "Kr–C": 30.4, "Molière": 32.5}, "of_the_methods_but_Hartree–Fock": {"spread_in_%_of_r²SCAN's_distance": 3.9, "against_ZBL": "all stop the atoms closer together"}}, {"energy_eV": 10, "distance_Å": {"r²SCAN": 1.429, "LDA": 1.401, "PBE0": 1.435, "ωB97M-V": 1.44, "Hartree–Fock": 1.514, "MP2": 1.426, "CCSD(T)": 1.436, "ZBL": 1.785, "Kr–C": 1.705, "Molière": 1.758}, "formulas'_errors_in_%_of_r²SCAN's_distance": {"ZBL": 24.9, "Kr–C": 19.3, "Molière": 23.1}, "of_the_methods_but_Hartree–Fock": {"spread_in_%_of_r²SCAN's_distance": 2.7, "against_ZBL": "all stop the atoms closer together"}}, {"energy_eV": 30, "distance_Å": {"r²SCAN": 1.237, "LDA": 1.224, "PBE0": 1.24, "ωB97M-V": 1.243, "Hartree–Fock": 1.278, "MP2": 1.233, "CCSD(T)": 1.24, "ZBL": 1.434, "Kr–C": 1.403, "Molière": 1.471}, "formulas'_errors_in_%_of_r²SCAN's_distance": {"ZBL": 15.9, "Kr–C": 13.4, "Molière": 18.9}, "of_the_methods_but_Hartree–Fock": {"spread_in_%_of_r²SCAN's_distance": 1.6, "against_ZBL": "all stop the atoms closer together"}}, {"energy_eV": 100, "distance_Å": {"r²SCAN": 0.998, "LDA": 0.993, "PBE0": 0.999, "ωB97M-V": 1.0, "Hartree–Fock": 1.008, "MP2": 0.996, "CCSD(T)": 0.998, "ZBL": 1.1, "Kr–C": 1.091, "Molière": 1.168}, "formulas'_errors_in_%_of_r²SCAN's_distance": {"ZBL": 10.2, "Kr–C": 9.4, "Molière": 17.0}, "of_the_methods_but_Hartree–Fock": {"spread_in_%_of_r²SCAN's_distance": 0.7, "against_ZBL": "all stop the atoms closer together"}}, {"energy_eV": 300, "distance_Å": {"r²SCAN": 0.794, "LDA": 0.792, "PBE0": 0.795, "ωB97M-V": 0.795, "Hartree–Fock": 0.797, "MP2": 0.794, "CCSD(T)": 0.795, "ZBL": 0.836, "Kr–C": 0.833, "Molière": 0.905}, "formulas'_errors_in_%_of_r²SCAN's_distance": {"ZBL": 5.2, "Kr–C": 4.8, "Molière": 13.9}, "of_the_methods_but_Hartree–Fock": {"spread_in_%_of_r²SCAN's_distance": 0.4, "against_ZBL": "all stop the atoms closer together"}}, {"energy_eV": 1000, "distance_Å": {"r²SCAN": 0.575, "LDA": 0.574, "PBE0": 0.575, "ωB97M-V": 0.575, "Hartree–Fock": 0.576, "MP2": 0.575, "CCSD(T)": 0.575, "ZBL": 0.589, "Kr–C": 0.589, "Molière": 0.639}, "formulas'_errors_in_%_of_r²SCAN's_distance": {"ZBL": 2.5, "Kr–C": 2.5, "Molière": 11.1}, "of_the_methods_but_Hartree–Fock": {"spread_in_%_of_r²SCAN's_distance": 0.2, "against_ZBL": "all stop the atoms closer together"}}, {"energy_eV": 3000, "distance_Å": {"r²SCAN": 0.3998, "LDA": 0.3994, "PBE0": 0.3997, "ωB97M-V": 0.3999, "Hartree–Fock": 0.3999, "ZBL": 0.4068, "Kr–C": 0.4073, "Molière": 0.428}, "formulas'_errors_in_%_of_r²SCAN's_distance": {"ZBL": 1.7, "Kr–C": 1.9, "Molière": 7.0}, "of_the_methods_but_Hartree–Fock": {"spread_in_%_of_r²SCAN's_distance": 0.1, "against_ZBL": "all stop the atoms closer together"}}]}, "momentum_transfer_cross_section": {"about": "The classical scattering integral of 1 − cos θ over the impact area, at that energy in the centre-of-mass frame, by our own quadrature. A calculated curve counts only where it's positive, so the pair's attraction is left out. The nuclear stopping is the energy that the moving atom loses to one at rest, integrated over the impact area, and so is that area times half its loss in a head-on collision. It's for the elements' mean masses, and leaves out electronic stopping.", "values": [{"energy_eV": 100, "area_Å²": {"r²SCAN": 3.62, "LDA": 3.57, "PBE0": 3.63, "ωB97M-V": 3.64, "Hartree–Fock": 3.72, "MP2": 3.6, "CCSD(T)": 3.62, "ZBL": 4.47, "Kr–C": 4.38, "Molière": 4.94}, "formulas'_errors_in_%_of_r²SCAN's_area": {"ZBL": 23.5, "Kr–C": 21.0, "Molière": 36.5}, "nuclear_stopping": {"Ni on Br": {"energy_in_the_laboratory_eV": 173, "eV_Å²": {"r²SCAN": 307.0, "ZBL": 379.0}}, "Br on Ni": {"energy_in_the_laboratory_eV": 236, "eV_Å²": {"r²SCAN": 417.0, "ZBL": 515.0}}}}, {"energy_eV": 300, "area_Å²": {"r²SCAN": 2.32, "LDA": 2.31, "PBE0": 2.32, "ωB97M-V": 2.33, "Hartree–Fock": 2.34, "MP2": 2.32, "CCSD(T)": 2.32, "ZBL": 2.65, "Kr–C": 2.63, "Molière": 3.08}, "formulas'_errors_in_%_of_r²SCAN's_area": {"ZBL": 14.2, "Kr–C": 13.4, "Molière": 32.5}, "nuclear_stopping": {"Ni on Br": {"energy_in_the_laboratory_eV": 520, "eV_Å²": {"r²SCAN": 590.0, "ZBL": 674.0}}, "Br on Ni": {"energy_in_the_laboratory_eV": 708, "eV_Å²": {"r²SCAN": 803.0, "ZBL": 918.0}}}}, {"energy_eV": 1000, "area_Å²": {"r²SCAN": 1.3, "LDA": 1.29, "PBE0": 1.3, "ωB97M-V": 1.3, "Hartree–Fock": 1.3, "MP2": 1.3, "CCSD(T)": 1.3, "ZBL": 1.37, "Kr–C": 1.37, "Molière": 1.63}, "formulas'_errors_in_%_of_r²SCAN's_area": {"ZBL": 5.9, "Kr–C": 5.7, "Molière": 25.3}, "nuclear_stopping": {"Ni on Br": {"energy_in_the_laboratory_eV": 1735, "eV_Å²": {"r²SCAN": 1100.0, "ZBL": 1160.0}}, "Br on Ni": {"energy_in_the_laboratory_eV": 2361, "eV_Å²": {"r²SCAN": 1500.0, "ZBL": 1590.0}}}}, {"energy_eV": 3000, "area_Å²": {"r²SCAN": 0.662, "LDA": 0.66, "PBE0": 0.661, "ωB97M-V": 0.662, "Hartree–Fock": 0.662, "ZBL": 0.686, "Kr–C": 0.688, "Molière": 0.788}, "formulas'_errors_in_%_of_r²SCAN's_area": {"ZBL": 3.7, "Kr–C": 3.9, "Molière": 19.1}, "nuclear_stopping": {"Ni on Br": {"energy_in_the_laboratory_eV": 5204, "eV_Å²": {"r²SCAN": 1680.0, "ZBL": 1740.0}}, "Br on Ni": {"energy_in_the_laboratory_eV": 7084, "eV_Å²": {"r²SCAN": 2290.0, "ZBL": 2370.0}}}}]}, "electronic_states": {"about": "In r²SCAN. The screening is the energy as a share of the bare nuclei's repulsion. The spin is the excess of electrons with one spin over those with the other, or 2S. Where S² is well over S(S + 1), the determinant mixes several spin states, and its spin needn't be the true ground state's. Other methods' spins are given where their lowest configuration's differs. A dipole is positive if the second atom's end is. The next configuration's energy is over the lowest's, and is given only where one that was run lies within 1 eV. It has to differ in its numbers of σ, π, δ or φ electrons, or of doubly filled orbitals.", "values": [{"distance_Å": 0.25, "screening": 0.177, "electrons": "26 σ, 25 π, 12 δ", "spin": 1, "S²": 0.75, "highest_filled_level_eV": -1.91, "dipole_D": 3.3, "starts_tried": 6}, {"distance_Å": 0.3, "screening": 0.141, "electrons": "26 σ, 25 π, 12 δ", "spin": 1, "S²": 0.75, "highest_filled_level_eV": -2.43, "dipole_D": 2.97, "starts_tried": 8}, {"distance_Å": 0.35, "screening": 0.109, "electrons": "28 σ, 24 π, 11 δ", "spin": 1, "S²": 0.75, "highest_filled_level_eV": -4.92, "dipole_D": 1.06, "next_configuration_eV": 0.97, "starts_tried": 15}, {"distance_Å": 0.4, "screening": 0.0849, "electrons": "28 σ, 24 π, 11 δ", "spin": 1, "S²": 0.75, "highest_filled_level_eV": -4.0, "dipole_D": 1.37, "spin_in_other_methods": {"Hartree–Fock": 5}, "next_configuration_eV": 0.52, "starts_tried": 26}, {"distance_Å": 0.45, "screening": 0.068, "electrons": "27 σ, 26 π, 10 δ", "spin": 5, "S²": 8.75, "highest_filled_level_eV": -4.63, "dipole_D": 3.34, "starts_tried": 20}, {"distance_Å": 0.5, "screening": 0.0554, "electrons": "27 σ, 28 π, 8 δ", "spin": 1, "S²": 0.76, "highest_filled_level_eV": -3.53, "dipole_D": 3.03, "next_configuration_eV": 0.63, "starts_tried": 15}, {"distance_Å": 0.6, "screening": 0.0369, "electrons": "27 σ, 28 π, 8 δ", "spin": 1, "S²": 0.75, "highest_filled_level_eV": -2.31, "dipole_D": -0.39, "starts_tried": 9}, {"distance_Å": 0.7, "screening": 0.025, "electrons": "27 σ, 28 π, 8 δ", "spin": 1, "S²": 0.76, "highest_filled_level_eV": -2.21, "dipole_D": 0.14, "starts_tried": 8}, {"distance_Å": 0.8, "screening": 0.0165, "electrons": "27 σ, 28 π, 8 δ", "spin": 1, "S²": 0.76, "highest_filled_level_eV": -4.72, "dipole_D": 1.42, "starts_tried": 6}, {"distance_Å": 0.9, "screening": 0.0107, "electrons": "27 σ, 28 π, 8 δ", "spin": 1, "S²": 0.75, "highest_filled_level_eV": -5.52, "dipole_D": 0.56, "starts_tried": 6}, {"distance_Å": 1.0, "screening": 0.00702, "electrons": "27 σ, 28 π, 8 δ", "spin": 1, "S²": 0.76, "highest_filled_level_eV": -6.19, "dipole_D": -0.37, "next_configuration_eV": 0.99, "starts_tried": 6}, {"distance_Å": 1.1, "screening": 0.00469, "electrons": "28 σ, 27 π, 8 δ", "spin": 1, "S²": 0.75, "highest_filled_level_eV": -5.96, "dipole_D": -0.71, "next_configuration_eV": 0.22, "starts_tried": 8}, {"distance_Å": 1.2, "screening": 0.00309, "electrons": "28 σ, 27 π, 8 δ", "spin": 1, "S²": 0.75, "highest_filled_level_eV": -5.57, "dipole_D": -1.26, "next_configuration_eV": 0.97, "starts_tried": 8}, {"distance_Å": 1.3, "screening": 0.00198, "electrons": "28 σ, 27 π, 8 δ", "spin": 1, "S²": 0.75, "highest_filled_level_eV": -5.31, "dipole_D": -1.6, "starts_tried": 11}, {"distance_Å": 1.4, "screening": 0.00119, "electrons": "28 σ, 27 π, 8 δ", "spin": 1, "S²": 0.76, "highest_filled_level_eV": -5.15, "dipole_D": -1.84, "starts_tried": 12}, {"distance_Å": 1.5, "screening": 0.000632, "electrons": "28 σ, 27 π, 8 δ", "spin": 1, "S²": 0.76, "highest_filled_level_eV": -5.06, "dipole_D": -2.05, "next_configuration_eV": 0.71, "starts_tried": 14}, {"distance_Å": 1.6, "screening": 0.000233, "electrons": "28 σ, 27 π, 8 δ", "spin": 1, "S²": 0.76, "highest_filled_level_eV": -5.01, "dipole_D": -2.28, "next_configuration_eV": 0.43, "starts_tried": 14}, {"distance_Å": 1.8, "screening": -0.000241, "electrons": "28 σ, 27 π, 8 δ", "spin": 1, "S²": 0.77, "highest_filled_level_eV": -4.98, "dipole_D": -2.82, "spin_in_other_methods": {"Hartree–Fock": 3}, "next_configuration_eV": 0.11, "starts_tried": 18}, {"distance_Å": 2.0, "screening": -0.000458, "electrons": "28 σ, 28 π, 7 δ", "spin": 1, "S²": 0.8, "highest_filled_level_eV": -5.55, "dipole_D": -3.52, "spin_in_other_methods": {"Hartree–Fock": 3}, "next_configuration_eV": 0.02, "starts_tried": 18}]}, "convergence_with_the_basis": [{"distance_Å": 0.4, "r²SCAN_eV": {"double_zeta": 3037.9, "triple_zeta": 2996.5, "quadruple_zeta": 2994.1}, "triple_over_quadruple_in_%": 0.1}, {"distance_Å": 0.8, "r²SCAN_eV": {"double_zeta": 293.2, "triple_zeta": 290.9, "quadruple_zeta": 290.6}, "triple_over_quadruple_in_%": 0.1}, {"distance_Å": 1.2, "r²SCAN_eV": {"double_zeta": 36.79, "triple_zeta": 36.35, "quadruple_zeta": 36.24}, "triple_over_quadruple_in_%": 0.3}, {"distance_Å": 1.6, "r²SCAN_eV": {"double_zeta": 2.141, "triple_zeta": 2.056, "quadruple_zeta": 2.046}, "triple_over_quadruple_in_%": 0.5}], "against_VASP": {"about": "How close VASP's PAW files can come. These are other runs than those above: r²SCAN without spin and with Fermi smearing of 0.3 eV, for the pair and its atoms, so that both codes treat spin and occupations alike. The values are free energies. VASP had its PBE-made files, a cubic box of 11 Å and the stated cutoff. Its error is against PySCF with all electrons, and includes those of its frozen cores, its overlapping spheres, its cutoff and its box, and that of PySCF's basis. The box's reached 3.5% in tests with Cs, at 3 eV. VASP's error is given as a percentage only where the all-electron repulsion is over 3 eV. A null is a run that didn't converge or finish, as VASP's may not where its spheres overlap far.", "values": [{"distance_Å": 0.9, "all_electrons_eV": 167.1, "VASP_eV": {"Ni and Br at 400 eV": 106.3, "Ni_pv and Br at 400 eV": 112.4, "Ni_sv_GW and Br_GW at 900 eV": 108.1}, "error_in_%": {"Ni and Br at 400 eV": -36.4, "Ni_pv and Br at 400 eV": -32.8, "Ni_sv_GW and Br_GW at 900 eV": -35.3}}, {"distance_Å": 1.0, "all_electrons_eV": 98.96, "VASP_eV": {"Ni and Br at 400 eV": 70.22, "Ni_pv and Br at 400 eV": 69.19, "Ni_sv_GW and Br_GW at 900 eV": 64.78}, "error_in_%": {"Ni and Br at 400 eV": -29.0, "Ni_pv and Br at 400 eV": -30.1, "Ni_sv_GW and Br_GW at 900 eV": -34.5}}, {"distance_Å": 1.1, "all_electrons_eV": 59.79, "VASP_eV": {"Ni and Br at 400 eV": 47.76, "Ni_pv and Br at 400 eV": 45.28, "Ni_sv_GW and Br_GW at 900 eV": 41.83}, "error_in_%": {"Ni and Br at 400 eV": -20.1, "Ni_pv and Br at 400 eV": -24.3, "Ni_sv_GW and Br_GW at 900 eV": -30.0}}, {"distance_Å": 1.2, "all_electrons_eV": 36.02, "VASP_eV": {"Ni and Br at 400 eV": 32.18, "Ni_pv and Br at 400 eV": 30.17, "Ni_sv_GW and Br_GW at 900 eV": 28.04}, "error_in_%": {"Ni and Br at 400 eV": -10.7, "Ni_pv and Br at 400 eV": -16.2, "Ni_sv_GW and Br_GW at 900 eV": -22.2}}, {"distance_Å": 1.3, "all_electrons_eV": 21.19, "VASP_eV": {"Ni and Br at 400 eV": 20.42, "Ni_pv and Br at 400 eV": 19.48, "Ni_sv_GW and Br_GW at 900 eV": 18.39}, "error_in_%": {"Ni and Br at 400 eV": -3.6, "Ni_pv and Br at 400 eV": -8.1, "Ni_sv_GW and Br_GW at 900 eV": -13.2}}, {"distance_Å": 1.4, "all_electrons_eV": 11.75, "VASP_eV": {"Ni and Br at 400 eV": 11.89, "Ni_pv and Br at 400 eV": 11.6, "Ni_sv_GW and Br_GW at 900 eV": 11.1}, "error_in_%": {"Ni and Br at 400 eV": 1.2, "Ni_pv and Br at 400 eV": -1.3, "Ni_sv_GW and Br_GW at 900 eV": -5.5}}, {"distance_Å": 1.5, "all_electrons_eV": 5.694, "VASP_eV": {"Ni and Br at 400 eV": 5.987, "Ni_pv and Br at 400 eV": 5.888, "Ni_sv_GW and Br_GW at 900 eV": 5.668}, "error_in_%": {"Ni and Br at 400 eV": 5.1, "Ni_pv and Br at 400 eV": 3.4, "Ni_sv_GW and Br_GW at 900 eV": -0.4}}, {"distance_Å": 1.6, "all_electrons_eV": 1.827, "VASP_eV": {"Ni and Br at 400 eV": 2.05, "Ni_pv and Br at 400 eV": 1.977, "Ni_sv_GW and Br_GW at 900 eV": 1.874}}, {"distance_Å": 1.8, "all_electrons_eV": -2.075, "VASP_eV": {"Ni and Br at 400 eV": -2.007, "Ni_pv and Br at 400 eV": -2.038, "Ni_sv_GW and Br_GW at 900 eV": -2.07}}, {"distance_Å": 2.0, "all_electrons_eV": -3.36, "VASP_eV": {"Ni and Br at 400 eV": -3.329, "Ni_pv and Br at 400 eV": -3.34, "Ni_sv_GW and Br_GW at 900 eV": -3.355}}, {"distance_Å": 2.2, "all_electrons_eV": -3.527, "VASP_eV": {"Ni and Br at 400 eV": -3.495, "Ni_pv and Br at 400 eV": -3.503, "Ni_sv_GW and Br_GW at 900 eV": -3.516}}]}, "notes_on_the_results": {"doubts": ["The free Ni atom was run several times, for different pairs, and ended in determinants within 0.001 eV of each other, which differ in how its open shell is filled. Their highest filled levels run from -5.02 to -4.99 eV, so that level is unsure by 0.6%."]}, "run_times": ["a free atom's levels in PySCF, in r²SCAN and then Hartree–Fock, to choose its frozen core, 2 runs (1 atoms): 5 to 14 s each on 16 vCPUs (AMD EPYC).", "all-electron runs of a free atom in PySCF: a search of its configurations in r²SCAN, and then LDA, PBE0, ωB97M-V, Hartree–Fock, MP2 and CCSD(T), 2 runs (1 atoms): 13 to 123 s each on 16 vCPUs (AMD EPYC).", "all-electron runs of the pair at each distance in PySCF: a search of its configurations in r²SCAN, and then LDA, PBE0, ωB97M-V, Hartree–Fock, MP2 and CCSD(T) (2 atoms): 3,855 s on 32 vCPUs (AMD EPYC).", "a search of the pair's configurations, in all-electron Hartree–Fock in PySCF (2 atoms): 1,464 s on 16 vCPUs (Intel Xeon).", "all-electron runs of a free atom in PySCF, from each high-spin filling of its s and d orbitals: r²SCAN, LDA, PBE0, ωB97M-V, Hartree–Fock, MP2 and CCSD(T) (1 atoms): 142 s on 16 vCPUs (AMD EPYC).", "all-electron r²SCAN single points without spin in PySCF, of the pair and its atoms (2 atoms): 131 s on 16 vCPUs (Intel Xeon)."]}